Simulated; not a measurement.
{"series": "Core levels after a step on hydroxylated wurtzite ZnO(10-10), with 3.0 terminal OH, 3.0 bridging OH and 3.0 H₂O per nm²: a precursor of Si binds at O–H and loses Cl as HCl", "what_changes": "the rest of the precursor", "about": "These values are gathered from the members' own records, and the series may have further members that aren't given here. A pair of members is compared in the methods that have both. The methods disagree on it if two put it in opposite orders, each by more than any stated margin, and it's otherwise too close to tell if one is within that margin. Signs are counted likewise. A percentage is null where the mean size is within the margin. Agreement between methods doesn't show that they're right.", "quantities": [{"quantity": "Si 2p3/2 binding energy from the clean face's vacuum level, in eV", "methods_and_checks": ["Plane-wave PAW DFT in VASP 6.6.1, as the difference of total energies with and without a core hole, corrected on a surface for the hole's periodic images. Each functional takes the same structure, which r²SCAN+rVV10 in our DFT code relaxed, mostly from a learned potential's proposal. Each element's binding energies are tied to one measured line, so the functionals' agreement on their size shows little, and it's their changes between members that test them. The runs have a frozen core, and on our test molecules r²SCAN's 2p shifts of Al, Si, P and S were on average 6 to 7% larger than all-electron PySCF's, by up to 0.6 eV, and some metals' were off by as large a share or more. A small shift whose initial- and final-state parts nearly cancel can be off by a larger one. A member with unlike atoms of an element gives the sort that its note names. Unless the quantity names an element, that atom can be of another element from one member to the next, as the one that binds comes first. Outside metals each face has its own zero, its vacuum level, so a change of binding energy between faces includes that of their potentials, and spectra wouldn't show it as it stands. Members can differ in their site and coverage, and their own records have the known errors."], "members": [{"member": "SiCl₄", "note": "2p3/2 of Si in Cl3Si, bonded to 3 Cl, and to O of the surface; its own record has a doubt; its sort is unchecked against measurements", "r²SCAN": 107.85, "HSE06": 108.0, "PBEsol": 107.57}, {"member": "SiH₂Cl₂", "note": "2p3/2 of Si in ClH2Si, bonded to 2 H and Cl, and to O of the surface; its sort is unchecked against measurements", "r²SCAN": 106.53, "HSE06": 106.63, "PBEsol": 106.35}, {"member": "Si₂Cl₆", "note": "2p3/2 of Si in Cl5Si2, bonded to 2 Cl and Si, and to O of the surface; its sort is unchecked against measurements", "r²SCAN": 107.03, "HSE06": 107.2, "PBEsol": 106.83}], "agreement": {"margin": 0.1, "all methods": {"on_each_member's_sign": {"agree": 3, "disagree": 0}, "on_each_pair's_order": {"agree": 3, "disagree": 0}}, "HSE06 against r²SCAN": {"on_each_member's_sign": {"agree": 3, "disagree": 0}, "on_each_pair's_order": {"agree": 3, "disagree": 0}, "mean_difference": 0.14, "mean_absolute_difference_as_percent_of_the_mean_size": 0.1, "mean_absolute_difference_in_changes_between_members_as_percent_of_their_mean_size": 5.3}, "PBEsol against r²SCAN": {"on_each_member's_sign": {"agree": 3, "disagree": 0}, "on_each_pair's_order": {"agree": 3, "disagree": 0}, "mean_difference": -0.22, "mean_absolute_difference_as_percent_of_the_mean_size": 0.2, "mean_absolute_difference_in_changes_between_members_as_percent_of_their_mean_size": 7.6}}}, {"quantity": "Cl 2p3/2 binding energy from the clean face's vacuum level, in eV", "methods_and_checks": ["Plane-wave PAW DFT in VASP 6.6.1, as the difference of total energies with and without a core hole, corrected on a surface for the hole's periodic images. Each functional takes the same structure, which r²SCAN+rVV10 in our DFT code relaxed, mostly from a learned potential's proposal. Each element's binding energies are tied to one measured line, so the functionals' agreement on their size shows little, and it's their changes between members that test them. The runs have a frozen core, and on our test molecules r²SCAN's 2p shifts of Al, Si, P and S were on average 6 to 7% larger than all-electron PySCF's, by up to 0.6 eV, and some metals' were off by as large a share or more. A small shift whose initial- and final-state parts nearly cancel can be off by a larger one. A member with unlike atoms of an element gives the sort that its note names. Unless the quantity names an element, that atom can be of another element from one member to the next, as the one that binds comes first. Outside metals each face has its own zero, its vacuum level, so a change of binding energy between faces includes that of their potentials, and spectra wouldn't show it as it stands. Members can differ in their site and coverage, and their own records have the known errors."], "members": [{"member": "SiCl₄", "note": "2p3/2 of Cl in Cl3Si, bonded to Si; its own record has a doubt; its sort is unchecked against measurements", "r²SCAN": 204.82, "HSE06": 204.89, "PBEsol": 204.7}, {"member": "SiH₂Cl₂", "note": "2p3/2 of Cl in ClH2Si, bonded to Si; its sort is unchecked against measurements", "r²SCAN": 204.5, "HSE06": 204.54, "PBEsol": 204.4}, {"member": "Si₂Cl₆", "note": "2p3/2 of Cl in Cl5Si2, bonded to Si; its sort is unchecked against measurements", "r²SCAN": 204.99, "HSE06": 205.05, "PBEsol": 204.85}], "agreement": {"margin": 0.1, "all methods": {"on_each_member's_sign": {"agree": 3, "disagree": 0}, "on_each_pair's_order": {"agree": 3, "disagree": 0}}, "HSE06 against r²SCAN": {"on_each_member's_sign": {"agree": 3, "disagree": 0}, "on_each_pair's_order": {"agree": 3, "disagree": 0}, "mean_difference": 0.0567, "mean_absolute_difference_as_percent_of_the_mean_size": 0.0, "mean_absolute_difference_in_changes_between_members_as_percent_of_their_mean_size": 6.1}, "PBEsol against r²SCAN": {"on_each_member's_sign": {"agree": 3, "disagree": 0}, "on_each_pair's_order": {"agree": 3, "disagree": 0}, "mean_difference": -0.12, "mean_absolute_difference_as_percent_of_the_mean_size": 0.1, "mean_absolute_difference_in_changes_between_members_as_percent_of_their_mean_size": 8.2}}}, {"quantity": "shift from the substrate's own line, of a surface atom that the species has changed, in eV", "methods_and_checks": ["Plane-wave PAW DFT in VASP 6.6.1, as the difference of total energies with and without a core hole, corrected on a surface for the hole's periodic images. Each functional takes the same structure, which r²SCAN+rVV10 in our DFT code relaxed, mostly from a learned potential's proposal. Each element's binding energies are tied to one measured line, so the functionals' agreement on their size shows little, and it's their changes between members that test them. The runs have a frozen core, and on our test molecules r²SCAN's 2p shifts of Al, Si, P and S were on average 6 to 7% larger than all-electron PySCF's, by up to 0.6 eV, and some metals' were off by as large a share or more. A small shift whose initial- and final-state parts nearly cancel can be off by a larger one. A member with unlike atoms of an element gives the sort that its note names. Unless the quantity names an element, that atom can be of another element from one member to the next, as the one that binds comes first. Outside metals each face has its own zero, its vacuum level, so a change of binding energy between faces includes that of their potentials, and spectra wouldn't show it as it stands. Members can differ in their site and coverage, and their own records have the known errors."], "members": [{"member": "SiCl₄", "note": "1s of surface O bonded to Zn, and to Si of the species; its own record has a doubt; its sort is unchecked against measurements", "r²SCAN": 0.81, "HSE06": 0.83, "PBEsol": 0.73}, {"member": "SiH₂Cl₂", "note": "1s of surface O bonded to Zn, and to Si of the species; its sort is unchecked against measurements", "r²SCAN": 0.78, "HSE06": 0.78, "PBEsol": 0.73}, {"member": "Si₂Cl₆", "note": "1s of surface O bonded to Zn, and to Si of the species; its sort is unchecked against measurements", "r²SCAN": 0.74, "HSE06": 0.76, "PBEsol": 0.67}], "agreement": {"margin": 0.1, "all methods": {"on_each_member's_sign": {"agree": 3, "disagree": 0}, "on_each_pair's_order": {"agree": 0, "disagree": 0, "too_close_to_tell": 3}}, "HSE06 against r²SCAN": {"on_each_member's_sign": {"agree": 3, "disagree": 0}, "on_each_pair's_order": {"agree": 0, "disagree": 0, "too_close_to_tell": 3}, "mean_difference": 0.0133, "mean_absolute_difference_as_percent_of_the_mean_size": 1.7, "mean_absolute_difference_in_changes_between_members_as_percent_of_their_mean_size": null}, "PBEsol against r²SCAN": {"on_each_member's_sign": {"agree": 3, "disagree": 0}, "on_each_pair's_order": {"agree": 0, "disagree": 0, "too_close_to_tell": 3}, "mean_difference": -0.0667, "mean_absolute_difference_as_percent_of_the_mean_size": 8.6, "mean_absolute_difference_in_changes_between_members_as_percent_of_their_mean_size": null}}}]}